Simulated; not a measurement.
{"formula": "Cr4SnSe8", "space_group": "R-3m", "property": "Bader charges", "method": {"name": "r²SCAN, with Bader's analysis of the density", "program": "our DFT code", "known_error": "In our tests on over 100 crystals, our DFT code's and VASP's mean charges of an element differed by 0.01 e in the median, and by about 0.3 e at most, in perchlorates, where our DFT code's match a calculation with all the electrons."}, "notes": ["Sites are numbered by element in the order of the structure's list, and are given only where an element's atoms differ by 0.05 e or more.", "A Bader charge is not an oxidation state: in a salt it's usually smaller, and in an alloy it also counts how the atoms share the space.", "Our own script averages the atoms' charges, and gives any maximum of the density on a bond between two like atoms of a non-metal or metalloid to those atoms.", "Electrons between the atoms, as in an electride, count as an atom's unless the density has a maximum there.", "The values leave out spin–orbit coupling.", "The remaining notes are on the crystal's structure and ground state.", "Without a U, r²SCAN can turn an insulating sulfide or selenide with moments into a metal, as r²SCAN did GaV₄S₈ in our tests, though most such metals had no gap in HSE06 either.", "r²SCAN can give a metal moments that are too large, or that the real one lacks, and can choose the wrong order."], "caution": "The crystal's structure or ground state is in some doubt; see the notes after the results.", "values": {"mean_charges_e": {"Cr": 1.23, "Sn": 1.24, "Se": -0.77}, "charges_of_unlike_sites_e": {"Se1": -0.73, "Se2": -0.79}, "mean_basin_volumes_Å3": {"Cr": 10.6, "Sn": 20.1, "Se": 29.7}}, "structure": {"cell": {"a": 7.252, "c": 19.818}, "sites": [["Cr", "3a", 0, 0, 0], ["Cr", "9e", 0.5, 0, 0], ["Sn", "3b", 0, 0, 0.5], ["Se", "6c", 0, 0, 0.2606], ["Se", "18h", 0.166, 0.834, 0.5949]], "relaxed_in": "r²SCAN", "starting_structure": "a calculated one from the Alexandria database"}, "ground_state": {"method": "r²SCAN", "program": "our DFT code", "energy_above_hull_meV_per_atom": 63, "magnetic_order": "antiferromagnetic", "kind_of_order_is_decided_in_this_method": false}, "notes_on_the_results": {"notes": ["The remaining notes are on the crystal's structure and ground state.", "The magnetic order is undecided, since the lowest states are too close to rank with confidence."]}, "run_times": {"this_property": ["Our DFT code, r²SCAN single point with Bader charges (26 atoms, 200 k-points, spin-polarised): 58 s on 16 vCPUs (AMD EPYC)."]}}